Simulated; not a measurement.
{"formula": "Cu2ZnSiSe4", "space_group": "I-4", "property": "dielectric response", "method": {"name": "r²SCAN perturbation theory, at 0 K", "program": "dft"}, "notes": ["In our tests on crystals that have gaps under 1.5 eV and no Pb or Bi, the electronic permittivity was up to 40% off.", "Our six compounds of Cu had electronic permittivities 15 to 38% too high.", "The indices and the reflectance, at normal incidence, hold well below the gap and above the vibrations, and the polarisability is by Clausius and Mossotti's relation. A single permittivity is a mean over directions, and the single index and the reflectance follow from the mean electronic permittivity. The principal indices are listed lowest first, and the birefringence is their spread.", "Tensors have x along a and y in the plane of a and b, and a Born tensor is that of the atom at its site's listed position, with a row for each direction of the field. An element's sites are numbered in the structure's order.", "The listed frequencies are harmonic, at Γ and transverse, with each degenerate set given once. Stability away from Γ wasn't calculated.", "The static permittivity is for a cell that keeps its shape, so it leaves out any part from a piezoelectric strain.", "The remaining notes are on the crystal's structure and ground state.", "r²SCAN puts Cu's and Ag's filled d levels too high, so such a compound's gap is typically 0.6 to 1.1 eV too narrow, and can close."], "caution": "Some of these results are doubtful; see the notes after them.", "values": {"static_permittivity": 10.5, "electronic_permittivity": 8.36, "ionic_permittivity": 2.13, "refractive_index": 2.89, "principal_refractive_indices": [2.885, 2.895, 2.895], "birefringence": 0.009, "reflectance_below_the_gap": 0.236, "electronic_polarisability_Å3_per_formula_unit": 28.7, "static_permittivity_tensor": [[10.4, 0, 0], [0, 10.4, 0], [0, 0, 10.7]], "electronic_permittivity_tensor": [[8.38, 0, 0], [0, 8.38, 0], [0, 0, 8.33]], "born_charges_e": [{"site": "Cu1", "mean": 0.84, "tensor": [[0.81, 0.18, 0], [-0.18, 0.81, 0], [0, 0, 0.9]]}, {"site": "Cu2", "mean": 0.87, "tensor": [[0.98, -0.04, 0], [0.04, 0.98, 0], [0, 0, 0.64]]}, {"site": "Zn", "mean": 2.15, "tensor": [[2.04, 0.24, 0], [-0.24, 2.04, 0], [0, 0, 2.36]]}, {"site": "Si", "mean": 2.72, "tensor": [[2.71, -0.07, 0], [0.07, 2.71, 0], [0, 0, 2.74]]}, {"site": "Se", "mean": -1.64, "tensor": [[-1.81, 0.17, -0.72], [0.32, -1.45, 0.19], [-0.68, 0.11, -1.66]]}], "infrared_active_frequencies_cm-1": [62, 81, 98, 104, 153, 175, 188, 193, 215, 230, 383, 389], "permittivity_that_each_adds": [0.0, 0.05, 0.0, 0.1, 0.35, 0.28, 0.14, 0.04, 0.38, 0.1, 0.47, 0.22], "other_optical_frequencies_cm-1": [180, 183, 213], "highest_polar_longitudinal_frequency_cm-1": 405}, "structure": {"cell": {"a": 5.56, "c": 10.938}, "sites": [["Cu", "2a", 0, 0, 0], ["Cu", "2c", 0, 0.5, 0.25], ["Zn", "2b", 0, 0, 0.5], ["Si", "2d", 0, 0.5, 0.75], ["Se", "8g", 0.2368, 0.2553, 0.8709]], "relaxed_in": "r²SCAN", "starting_structure": "a calculated one from the Materials Project"}, "ground_state": {"method": "r²SCAN", "program": "dft", "energy_above_hull_meV_per_atom": 0, "magnetic_order": "none"}, "notes_on_the_results": {"notes": ["The k-mesh may be coarse for the vibrations. It wasn't refined further, since a small error in their forces would change the static permittivity by under 4%.", "The least direct gap is only 1.12 eV in r²SCAN, whose gaps are usually too narrow, so the electronic permittivity and the figures that grow with it may be too large. In our tests r²SCAN's ε∞ was 7% above measurement in GaAs, but 29% in Cu₂O, whose band edge has d states.", "Of the 2.13 that the ions add to the mean permittivity, 0.47 comes from the vibration at 383 cm⁻¹ (kinetic energy 84% Si and 16% Se), 0.38 from that at 215 cm⁻¹ (58% Se and 40% Zn) and 0.35 from that at 153 cm⁻¹ (60% Cu, 27% Se and 10% Zn). The polar vibrations' mean frequency, weighted by what each adds and taken over inverse squares, is 198 cm⁻¹. That leaves out those under 104 cm⁻¹, which together add only 0.05.", "The lowest optical vibration's kinetic energy is 52% Cu and 38% Se, and the highest one's 84% Si and 15% Se."], "on_the_method": {"known_error": "In our tests against measurements, in r²SCAN, electronic permittivities over 5, in transition metals' compounds, were typically 16% too high (12 crystals), and static ones under 20 in those compounds were 13% off (10, mostly measured at room temperature)."}}, "run_times": {"this_property": ["r²SCAN DFPT Γ-point phonons, permittivity and Born charges with their ground state (8 atoms, 128 k-points, 432-point k-mesh for the density and further k-points of its own for the field's response): 71 s on 16 vCPUs (AMD EPYC)."]}}